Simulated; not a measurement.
{"formula": "Hf2ZrIrCu2Al3", "space_group": "Amm2", "property": "relaxed structure and formation energy", "method": {"name": "r²SCAN", "program": "dft", "known_error": "On alloys and other crystals with few anions or none in our tests, it missed measured formation enthalpies by 0.05 eV per atom and volumes by 1.5% on average. Its competing phases and elements may have used any of our builds. Put on one zero, their energies agreed within 0.13 meV per atom in nine of ten, but about one magnetic run in fifty ended in another state."}, "notes": ["A learned potential took the relaxation's first steps, and DFT finished it. No distortion of lower symmetry was looked for, except any that an order of spins or orbitals brings, so the crystal may be unstable against one.", "The values with spin–orbit coupling rest on a further run, with no atom moved. All the others leave it out.", "The hull is built from a list of measured and predicted phases of these elements, in the same method. Most of those were relaxed by a learned potential and then loosely by DFT, which in a few left the potential's cell as it was.", "In our tests the cohesive energies of 22 transition metals missed by 0.4 eV per atom on average, and a compound carries its elements' errors in proportion.", "The states at the Fermi level are averaged over about 0.1 eV.", "A label such as Al1 counts that element's sites, in the structure's order.", "Our list of phases has no other structure of this formula, so none was compared."], "values": {"formation_energy_eV_per_atom": -0.651, "energy_above_hull_meV_per_atom": 2, "cohesive_energy_eV_per_atom": 5.55, "band_gap_eV": 0.0, "states_at_fermi_level_per_eV_per_atom": 0.65, "unenhanced_sommerfeld_coefficient_mJ_per_K2_per_mol_of_atoms": 1.52, "density_g_per_cm3": 9.44, "volume_Å3_per_atom": 16.58, "magnetic_order": "none", "formation_energy_with_spin_orbit_eV_per_atom": -0.651, "band_gap_with_spin_orbit_eV": 0.0, "states_at_fermi_level_with_spin_orbit_per_eV_per_atom": 0.66, "dimensions_of_bonding": 3, "is_polar": true, "nearest_neighbours_Å": {"Cu–Al": 2.49, "Ir–Al": 2.58, "Hf–Ir": 2.72, "Zr–Ir": 2.76}, "neighbours": {"Hf": "1 Ir at 2.72 Å, 4 Cu at 2.81 Å, 6 Al (2 at 2.98 and 4 at 3.13 Å), 2 Hf at 3.37 Å and 2 Zr at 3.37 and 3.39 Å", "Zr": "1 Ir at 2.76 Å, 4 Cu at 2.84 Å, 6 Al (2 at 2.96 and 4 at 3.13 Å) and 4 Hf (2 at 3.37 and 2 at 3.39 Å)", "Ir": "6 Al (2 at 2.58 and 4 at 2.60 Å), 2 Hf at 2.72 Å and 1 Zr at 2.76 Å", "Cu": "3 Al (1 at 2.49, 1 at 2.50 and 1 at 2.51 Å), 4 Hf at 2.81 Å and 2 Zr at 2.84 Å", "Al1": "2 Cu at 2.51 Å, 2 Ir at 2.58 Å, 2 Al at 2.78 Å, 2 Zr at 2.96 Å and 4 Hf at 3.13 Å", "Al2": "2 Cu at 2.49 and 2.50 Å, 2 Ir at 2.60 Å, 2 Al at 2.78 Å, 4 Hf (2 at 2.98 and 2 at 3.13 Å) and 2 Zr at 3.13 Å"}, "shortest_distances_of_other_pairs_Å": {"Cu–Cu": 3.73}, "lowest_mixture_of_other_formulas": [{"formula": "Hf3IrCu2Al3", "space_group": "P-62m", "share_of_atoms": 0.643, "formation_energy_eV_per_atom": -0.643, "structure_is_from": "OQMD"}, {"formula": "ZrCuAl", "space_group": "P-62m", "share_of_atoms": 0.192, "formation_energy_eV_per_atom": -0.475, "structure_is_from": "Alexandria"}, {"formula": "Zr6Ir5Al7", "space_group": "P6_3/mcm", "share_of_atoms": 0.129, "formation_energy_eV_per_atom": -1.01, "structure_is_by_analogy": true}, {"formula": "Zr6Cu16Al7", "space_group": "Fm-3m", "share_of_atoms": 0.021, "formation_energy_eV_per_atom": -0.39, "structure_is_from": "the Materials Project"}, {"formula": "Hf2IrCu", "space_group": "P2_1/m", "share_of_atoms": 0.016, "formation_energy_eV_per_atom": -0.662, "structure_is_by_analogy": true}], "energy_above_that_mixture_meV_per_atom": 2}, "structure": {"cell": {"a": 4.069, "b": 11.307, "c": 6.488}, "sites": [["Hf", "4d", 0, 0.2095, 0], ["Zr", "2a", 0, 0, 0.3697], ["Ir", "2a", 0, 0, 0.7945], ["Cu", "4e", 0.5, 0.1685, 0.2897], ["Al", "2b", 0.5, 0, 0.0378], ["Al", "4e", 0.5, 0.123, 0.6666]], "relaxed_in": "r²SCAN", "before_relaxation": {"source": "a calculated one from the Open Quantum Materials Database", "space_group": "Amm2", "cell": {"a": 4.079, "b": 11.354, "c": 6.509}, "sites": [["Hf", "4d", 0, 0.209, 0], ["Zr", "2a", 0, 0, 0.3709], ["Ir", "2a", 0, 0, 0.7969], ["Cu", "4e", 0.5, 0.1692, 0.2899], ["Al", "2b", 0.5, 0, 0.04], ["Al", "4e", 0.5, 0.123, 0.6663]]}}, "notes_on_the_results": {"notes": ["The formation energy is relative to hcp Hf, ω-Zr (lower in r²SCAN than its usual form), fcc Ir, fcc Cu and fcc Al.", "No lower state came from starting with parallel spins."]}, "run_times": {"relaxation_and_ground_state": ["The learned potential PET-MAD, first guess at the structure, which DFT may not use (9 atoms): 14 s on 4 vCPUs (AMD EPYC).", "r²SCAN single point, 5 runs (9 atoms): from 14 s (224 k-points, light settings) to 31 s (648 k-points) on 4 vCPUs (AMD EPYC), summing to 1.9 min.", "r²SCAN relaxation (9 atoms, 240 k-points, 5 steps): 12 s on 16 vCPUs (AMD EPYC).", "r²SCAN single point with band energies (9 atoms, 300 k-points, bands at 237 k-points): 17 s on 16 vCPUs (AMD EPYC).", "r²SCAN single point with density of states (9 atoms, 175 k-points, 1,400-point k-mesh for the density of states): 10 s on 16 vCPUs (AMD EPYC).", "r²SCAN+SOC single point with density of states (9 atoms, 175 k-points, 1,400-point k-mesh for the density of states): 31 s on 16 vCPUs (AMD EPYC).", "Together these used 27 vCPU-minutes."]}}